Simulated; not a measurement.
{"formula": "Rb2MgPa2Te6", "space_group": "C2/m", "property": "Bader charges", "method": {"name": "r²SCAN+rVV10, with Bader's analysis of the density", "program": "our DFT code", "known_error": "In our tests on over 100 crystals, our DFT code's and VASP's mean charges of an element differed by 0.01 e in the median, and by about 0.3 e at most, in perchlorates, where our DFT code's match a calculation with all the electrons."}, "notes": ["A Bader charge is not an oxidation state: in a salt it's usually smaller, and in an alloy it also counts how the atoms share the space.", "Our own script averages the atoms' charges, and gives any maximum of the density on a bond between two like atoms of a non-metal or metalloid to those atoms.", "The values leave out spin–orbit coupling.", "The remaining notes are on the crystal's structure and ground state.", "Few compounds of Pa have been made, so a missing competing phase is likelier than usual.", "A partly filled 5f shell has several states in r²SCAN, and a calculation can end in one that is up to 0.1 eV per atom above the lowest, with another gap and another ranking of the magnetic orders.", "With moments on an open 5f shell, the gap in r²SCAN+rVV10 was typically one to two thirds of HSE06's in our tests, both without spin–orbit coupling, which may narrow them.", "With spin–orbit coupling a gap in r²SCAN+rVV10 is usually too narrow, so it needn't be nearer the real one than the gap without.", "r²SCAN+rVV10 can choose the wrong magnetic order, or give one to a crystal that really has none."], "caution": "The crystal's structure or ground state is in some doubt; see the notes after the results.", "structure": {"cell": {"a": 7.663, "b": 13.233, "c": 8.99, "beta": 106.71}, "sites": [["Rb", "4g", 0, 0.1681, 0], ["Mg", "2c", 0, 0, 0.5], ["Pa", "4h", 0, 0.3327, 0.5], ["Te", "4i", 0.2625, 0, 0.301], ["Te", "8j", 0.2326, 0.1627, 0.6999]], "relaxed_in": "r²SCAN+rVV10", "starting_structure": "a calculated one from the Alexandria database"}, "values": {"mean_charges_e": {"Rb": 0.8, "Mg": 1.65, "Pa": 1.93, "Te": -1.19}, "mean_basin_volumes_Å3": {"Rb": 30.7, "Mg": 7.2, "Pa": 23.3, "Te": 50.5}}, "ground_state": {"method": "r²SCAN+rVV10", "program": "our DFT code", "energy_above_hull_meV_per_atom": 30, "magnetic_order": "antiferromagnetic", "kind_of_order_is_decided_in_this_method": false}, "notes_on_the_results": {"notes": ["The basins leave out 4% of the cell, where the density is under 0.001 electrons per bohr³.", "The remaining notes are on the crystal's structure and ground state.", "The ground state's moments on protactinium are the spins alone, without the orbital moments that spin–orbit coupling brings. The real moments on protactinium, and their order, may be quite different, or they may vanish."]}, "run_times": {"this_property": ["Our DFT code, r²SCAN+rVV10 single point with Bader charges (11 atoms, 100 k-points, spin-polarised): 92 s on 16 vCPUs (Intel Xeon)."]}}